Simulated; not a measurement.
{"formula": "InCr2S4", "space_group": "Fd-3m", "property": "plasma frequency and Fermi velocity", "method": {"name": "r²SCAN", "program": "The DFT code and BoltzTraP2 26.3.1", "known_error": "In our tests on 28 metals, its plasma frequencies missed the measured ones by 13% in the median and were mostly too high, most of all in the magnets Fe and FeSn, at 1.7 and 2.6 times the measured."}, "notes": ["BoltzTraP2 interpolated the bands from 35 irreducible k-points. The sums over the Fermi surface are at 300 K, without spin–orbit coupling. The plasma frequency is Drude's, unscreened. All electrons are taken to have one mean free path λ, which isn't calculated. Correlations that make electrons heavier are left out.", "These are the figures of the magnetic order that is given, and can change much with that order.", "The remaining notes are on the crystal's structure and ground state.", "Without a U, r²SCAN can turn an insulating sulfide or selenide with moments into a metal, as r²SCAN did GaV₄S₈ in our tests, though most such metals had no gap in HSE06 either.", "r²SCAN can give a metal moments that are too large, or that the real one lacks, and can choose the wrong order."], "values": {"plasma_frequency_eV": 2.26, "rms_fermi_velocity_1e5_m_per_s": 3.62, "resistivity_times_mean_free_path_1e-16_ohm_m2": 36.8, "spin_polarisation_of_current_percent": 37}, "structure": {"origin_choice": 2, "cell": {"a": 10.384}, "sites": [["In", "8a", 0.125, 0.125, 0.125], ["Cr", "16d", 0.5, 0.5, 0.5], ["S", "32e", 0.2642, 0.2642, 0.2642]], "relaxed_in": "r²SCAN", "starting_structure": "a calculated one from the Alexandria database"}, "ground_state": {"method": "r²SCAN", "program": "dft", "energy_above_hull_meV_per_atom": 22, "magnetic_order": "ferromagnetic"}, "notes_on_the_results": {"notes": ["The mean plasma frequency is 1.87 eV for the majority spin and 1.27 eV for the minority spin, which add in squares. In these sums the two spins have 0.26 and 0.04 states per eV and atom, with root-mean-square velocities of 3.20 and 5.85 × 10⁵ m/s. With one relaxation time, the current's spin polarisation is 37%, in favour of the majority spin."]}, "run_times": {"this_property": ["r²SCAN single point with band energies, 3 runs (14 atoms, 7×7×7 k-mesh, spin-polarised): from 9 s (bands at 20 k-points) to 34 s (bands at 320 k-points) on 16 vCPUs (AMD EPYC), summing to 57 s.", "BoltzTraP2, band interpolation and Boltzmann transport, 2 runs (14 atoms, 8 bands): 4 s (20 irreducible k-points) and 4 s (35 irreducible k-points) on 4 vCPUs (AMD EPYC).", "Together these used 16 vCPU-minutes."]}}